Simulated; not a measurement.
{"formula": "Rb2TeI2Br4", "space_group": "I4/m", "property": "relaxed structure and formation energy", "method": {"name": "r²SCAN+rVV10", "program": "dft"}, "notes": ["A learned potential took the relaxation's first steps, and DFT finished it. No distortion of lower symmetry was looked for, except any that an order of spins or orbitals brings, so the crystal may be unstable against one.", "The values with spin–orbit coupling rest on a further run, with no atom moved. All the others leave it out.", "The hull is built from a list of measured and predicted phases of these elements, in the same method. Most of those were relaxed by a learned potential and then loosely by DFT, which in a few left the potential's cell as it was.", "The formation energy is relative to bcc Rb, trigonal Te, solid I₂ and solid Br₂.", "Our list of phases has no other structure of this formula, so none was compared.", "The gap of a halide in r²SCAN+rVV10 is typically 25 to 35% too narrow, by our tests.", "With spin–orbit coupling a gap in r²SCAN+rVV10 is usually too narrow, so it needn't be nearer the real one than the gap without."], "structure": {"cell": {"a": 7.614, "c": 11.49}, "sites": [["Rb", "4d", 0, 0.5, 0.25], ["Te", "2a", 0, 0, 0], ["I", "4e", 0, 0, 0.2562], ["Br", "8h", 0.1963, 0.2982, 0]], "relaxed_in": "r²SCAN+rVV10", "before_relaxation": {"source": "a calculated one, made by putting other elements into a structure from the Materials Project or the Crystallography Open Database and relaxing it with the learned potential PET-OMat", "space_group": "I4/m", "cell": {"a": 8.061, "c": 11.691}, "sites": [["Rb", "4d", 0, 0.5, 0.25], ["Te", "2a", 0, 0, 0], ["I", "4e", 0, 0, 0.2541], ["Br", "8h", 0.177, 0.2907, 0]]}}, "values": {"formation_energy_eV_per_atom": -1.082, "energy_above_hull_meV_per_atom": 4, "cohesive_energy_eV_per_atom": 2.53, "band_gap_eV": 1.86, "gap_is_direct": false, "least_direct_gap_eV": 2.25, "density_g_per_cm3": 4.35, "volume_Å3_per_atom": 37.0, "magnetic_order": "none", "formation_energy_with_spin_orbit_eV_per_atom": -1.073, "band_gap_with_spin_orbit_eV": 1.75, "least_direct_gap_with_spin_orbit_eV": 2.07, "dimensions_of_bonding": 3, "is_polar": false, "nearest_neighbours_Å": {"Te–Br": 2.72, "Te–I": 2.94, "Rb–Br": 3.58}, "neighbours": {"Rb": "4 Br at 3.58 Å and 4 I at 3.81 Å", "Te": "4 Br at 2.72 Å and 2 I at 2.94 Å [TeBr₄I₂ octahedron]", "I": "1 Te at 2.94 Å and 4 Rb at 3.81 Å", "Br": "1 Te at 2.72 Å and 2 Rb at 3.58 Å"}, "lowest_mixture_of_other_formulas": [{"formula": "Rb2TeBr6", "space_group": "I4/m", "share_of_atoms": 0.667, "formation_energy_eV_per_atom": -1.188, "structure_is_from": "the Materials Project"}, {"formula": "Rb2TeI6", "space_group": "P4/mnc", "share_of_atoms": 0.333, "formation_energy_eV_per_atom": -0.886, "structure_is_from": "the Materials Project"}], "energy_above_that_mixture_meV_per_atom": 4}, "notes_on_the_results": {"notes": ["No moments survive from a start with parallel spins.", "The band gap is indirect, from the zone-boundary point k = (0, 0, 1) to the zone-boundary point k = (0.5, 0, 0.5). The least direct gap lies at the zone-boundary point k = (0.5, 0, 0.5). Here k is in the reciprocal axes of the conventional cell."], "on_the_method": {"known_error": "On compounds with a large volume per atom in our tests, it missed measured formation enthalpies by 0.06 eV per atom and volumes by 1.7% on average. Its competing phases and elements may have used any of our builds. Put on one zero, their energies agreed within 0.13 meV per atom in nine of ten, but about one magnetic run in fifty ended in another state."}}, "run_times": {"relaxation_and_ground_state": ["r²SCAN+rVV10 single point, 2 runs (9 atoms): 10 s (16 k-points) and 20 s (3×3×3 k-mesh, spin-polarised) on 4 vCPUs (Intel Xeon).", "r²SCAN+rVV10 relaxation (9 atoms, 3×3×3 k-mesh, 6 steps): 18 s on 4 vCPUs (Intel Xeon).", "r²SCAN+rVV10 relaxation (9 atoms, 5×5×5 k-mesh, 2 steps): 9 s on 16 vCPUs (Intel Xeon).", "r²SCAN+rVV10 single point with band energies (9 atoms, 3×3×3 k-mesh, bands at 54 k-points): 7 s on 16 vCPUs (Intel Xeon).", "r²SCAN+rVV10 single point with band energies (9 atoms, 3×3×3 k-mesh, bands at 29 k-points): 17 s on 4 vCPUs (Intel Xeon).", "r²SCAN+rVV10+SOC single point with band energies, 2 runs (9 atoms, 16 k-points): 9 s (bands at 9 k-points) and 10 s (with a search for the band edges over many further k-points) on 16 vCPUs (Intel Xeon).", "Together these used 14 vCPU-minutes."]}}